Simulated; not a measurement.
{"formula": "Rb(NH3)2Se", "space_group": "C2/c", "property": "electric field gradients and quadrupole couplings", "method": {"name": "r²SCAN+rVV10", "program": "dft", "known_error": "These runs use's own PAW data, which differ from the ground state's."}, "notes": ["The gradients are for atoms at rest. Vzz is the tensor's principal value of largest size. A coupling is the size of eQVzz/h, for the isotope's tabulated quadrupole moment Q (Stone, IAEA, INDC(NDS)-0833, 2021). A site's number counts its element's sites in the structure's order.", "Our tests had no ²H, and no ¹⁴N in a molecule. Where water or a CH₃, NH₃ or NH₄ group turns, a measured coupling is an average, and can be far smaller."], "caution": "The crystal's structure or ground state is in some doubt; see the notes after the results.", "values": {"sites": {"Rb": {"Vzz_1e21_V_per_m2": -3.22, "asymmetry": 0.45, "isotope": "87Rb", "quadrupole_coupling_size_MHz": 10.4, "highest_NQR_line_MHz": 5.38}, "N": {"Vzz_1e21_V_per_m2": -7.42, "asymmetry": 0.13, "Vzz_axis": "at 68° to the line to its nearest atom, an H", "isotope": "14N", "quadrupole_coupling_size_MHz": 3.67, "highest_NQR_line_MHz": 2.87}, "H1": {"Vzz_1e21_V_per_m2": 3.49, "asymmetry": 0.12, "isotope": "2H", "quadrupole_coupling_size_MHz": 0.241, "highest_NQR_line_MHz": 0.188}, "H2": {"Vzz_1e21_V_per_m2": 3.09, "asymmetry": 0.12, "isotope": "2H", "quadrupole_coupling_size_MHz": 0.214, "highest_NQR_line_MHz": 0.167}, "H3": {"Vzz_1e21_V_per_m2": 3.59, "asymmetry": 0.12, "isotope": "2H", "quadrupole_coupling_size_MHz": 0.248, "highest_NQR_line_MHz": 0.194}, "Se": {"Vzz_1e21_V_per_m2": 54.1, "asymmetry": 0.29}}}, "structure": {"cell": {"a": 6.393, "b": 19.078, "c": 5.314, "beta": 126.02}, "sites": [["Rb", "4e", 0, 0.0874, 0.25], ["N", "8f", 0.2058, 0.3178, 0.1709], ["H", "8f", 0.0523, 0.2848, 0.0824], ["H", "8f", 0.1275, 0.3663, 0.0799], ["H", "8f", 0.2096, 0.1955, 0.935], ["Se", "4e", 0, 0.5168, 0.25]], "relaxed_in": "r²SCAN+rVV10", "starting_structure": "a calculated one from the Alexandria database"}, "ground_state": {"method": "r²SCAN+rVV10", "program": "dft", "energy_above_hull_meV_per_atom": 30, "magnetic_order": "none"}, "notes_on_the_results": {"notes": ["Among the atoms of N, Vzz lies along 2 different directions.", "By Löwdin's projections in the DFT code, N's p orbital along the axis of Vzz holds 1.79 electrons, and the two across it 1.31 each on average. These counts move charge from anions to cations, so they compare only between sites with like neighbours, and to about 0.03 electron. In our tests such counts followed large changes of a gradient, but not always those of about 10%.", "At Rb, H1, H2, H3 and Se, a coarser mesh of k-points may change the gradient by up to a quarter, or by 0.04 × 10²¹ V/m² where it is small.", "The remaining notes are on the crystal's structure and ground state.", "The ground state's bands, in r²SCAN+rVV10, touch or overlap only slightly, and that functional can close a real gap."]}, "run_times": {"this_property": ["r²SCAN+rVV10 single point with electric field gradients (20 atoms, 720 k-points): 83 s on 4 vCPUs (Intel Xeon).", "r²SCAN+rVV10 single point with electric field gradients on a coarser k-mesh as a check (20 atoms, 360 k-points): 48 s on 4 vCPUs (Intel Xeon).", "r²SCAN+rVV10 single point (20 atoms, 147 k-points): 20 s on 16 vCPUs (Intel Xeon).", "Together these used 14 vCPU-minutes."]}}